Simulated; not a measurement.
{"formula": "RuSbTe", "space_group": "P2_1/c", "property": "lattice thermal conductivity", "of": {"temperature_K": 600}, "method": {"name": "the phonons' Boltzmann equation with three-phonon, four-phonon and isotope scattering, and wave-like tunnelling between branches, on forces from r²SCAN", "program": "The DFT code, phono3py 4.13 and FourPhonon 1.3, with our own scripts for the force constants", "known_error": "In our test of r²SCAN near 300 K on 44 crystals that are bonded in three dimensions, it lay typically 13% above single crystals' measured values and 50% above polycrystals', and one in ten was off by a factor of 2."}, "notes": ["The crystal is taken as perfectly ordered, and any mixing of its elements on one kind of site, as in a solid solution, would usually lower the conductivity, and greatly if their masses differ widely.", "The conductivity is a mean over directions, for the perfect lattice as it is at 0 K, whether or not that survives to this temperature.", "The force constants were fitted to the forces in 118 randomly displaced supercells, with Born charges found by perturbation theory with r²SCAN.", "The strongest bonds set the cubic forces' share, which says little of a loosely held atom.", "The carriers' medians are weighted by the heat that each mode carries, and that of the free path needn't be the product of the other two. These medians follow whichever modes still carry the heat, so more scattering can raise them.", "Branches are counted from the lowest at each wavevector.", "The phonons' mesh has 729 wavevectors, and a listed mode's share of the heat is that of all its equivalent wavevectors together. The modes nearest Γ also stand for the longer waves that the mesh misses, so their shares, and those of the lowest frequencies, depend on the mesh.", "Tunnelling between branches is in the conductivity, and is left out of the shares of the heat and of the medians.", "The grains' walls are taken to scatter every phonon. The values by axis within one grain have the bulk crystal's tunnelling.", "Wavevectors q are in the reciprocal axes of the conventional cell.", "The values leave out spin–orbit coupling."], "caution": "The crystal's structure or ground state is in some doubt; see the notes after the results.", "values": {"conductivity_W_per_m_K": 8.6, "conductivity_by_axis_W_per_m_K": {"a": 8.6, "b": 8.7, "c": 8.8}, "principal_conductivities_W_per_m_K": [8.0, 8.7, 9.0], "isotopically_pure_conductivity_W_per_m_K": 8.8, "conductivity_in_100_nm_grains_W_per_m_K": 5.6, "conductivity_by_axis_within_one_100_nm_grain_W_per_m_K": {"a": 5.5, "b": 5.8, "c": 5.7}, "frequency_below_which_heat_is_carried_in_100_nm_grains_cm-1": {"50%": 80, "90%": 149}, "percent_of_heat_by_the_lowest_three_branches_in_100_nm_grains": 57, "lattice_thermal_diffusivity_mm2_per_s": 4.7, "isochoric_heat_capacity_MJ_per_m3_K": 1.83, "heat_carriers": {"median_free_path_nm": 41, "median_speed_km_per_s": 2.5, "median_lifetime_ps": 15, "percent_of_heat_capacity_that_carries_half_the_heat": 2.3}, "frequency_below_which_heat_is_carried_cm-1": {"50%": 67, "90%": 139}, "percent_of_heat_by_frequency_cm-1": {"0 to 20": 5, "20 to 40": 18, "40 to 60": 18, "60 to 80": 22, "80 to 100": 12, "100 to 120": 9, "120 to 140": 6, "140 to 160": 5, "over 160": 4}, "percent_of_heat_by_branch": {"1": 28, "2": 20, "3": 20, "4": 3, "5": 5, "6": 3, "7 to 36": 21}, "modes_that_carry_the_most_heat": [{"branch": 3, "at": "q = (0, 0, 1/9)", "equivalent_wavevectors": 2, "frequency_cm-1": 31, "speed_km_per_s": 5.1, "lifetime_ps": 65, "percent_of_heat": 1.5}, {"branch": 3, "at": "q = (1/9, 0, −1/9)", "equivalent_wavevectors": 2, "frequency_cm-1": 32, "speed_km_per_s": 4.8, "lifetime_ps": 67, "percent_of_heat": 1.5}, {"branch": 3, "at": "q = (1/9, 0, 0)", "equivalent_wavevectors": 2, "frequency_cm-1": 31, "speed_km_per_s": 5.0, "lifetime_ps": 59, "percent_of_heat": 1.4}, {"branch": 1, "at": "q = (1/9, 0, 0)", "equivalent_wavevectors": 2, "frequency_cm-1": 16, "speed_km_per_s": 2.6, "lifetime_ps": 170, "percent_of_heat": 1.1}, {"branch": 2, "at": "q = (1/9, 1/9, −1/9)", "equivalent_wavevectors": 4, "frequency_cm-1": 26, "speed_km_per_s": 3.1, "lifetime_ps": 72, "percent_of_heat": 1.1}, {"branch": 3, "at": "q = (0, 1/9, 1/9)", "equivalent_wavevectors": 4, "frequency_cm-1": 42, "speed_km_per_s": 5.0, "lifetime_ps": 27, "percent_of_heat": 1.1}, {"branch": 1, "at": "q = (0, 1/9, 0)", "equivalent_wavevectors": 2, "frequency_cm-1": 15, "speed_km_per_s": 2.6, "lifetime_ps": 160, "percent_of_heat": 1.1}, {"branch": 1, "at": "q = (0, 0, 1/9)", "equivalent_wavevectors": 2, "frequency_cm-1": 16, "speed_km_per_s": 2.8, "lifetime_ps": 140, "percent_of_heat": 1.1}], "heat_capacity_weighted_anharmonic_linewidth_percent_of_frequency": 0.58, "cubic_forces_at_classical_thermal_displacements_percent_of_harmonic": 17, "four_phonon_percent_of_heat_carrying_phonons_scattering": 6, "tunnelling_percent_of_conductivity": 2}, "structure": {"cell": {"a": 6.648, "b": 6.565, "c": 6.712, "beta": 113.97}, "sites": [["Ru", "4e", 0.2233, 0.0003, 0.2062], ["Sb", "4e", 0.3591, 0.1396, 0.618], ["Te", "4e", 0.1538, 0.635, 0.3201]], "relaxed_in": "r²SCAN", "starting_structure": "a calculated one from the Materials Project"}, "ground_state": {"method": "r²SCAN", "program": "dft", "energy_above_hull_meV_per_atom": 18, "magnetic_order": "none"}, "notes_on_the_results": {"notes": ["The direction of the lowest principal value lies 24° from the normal to b and c.", "The conductivity would be 8% higher without four-phonon scattering, and 1% lower in the relaxation-time approximation.", "Our own correction for the longest sound waves, which phono3py's mesh samples poorly, gives 9% of the conductivity.", "By the fitted force constants, the lowest optical mode at Γ is 82 cm⁻¹, with 45% of its kinetic energy on Te and 45% on Sb; and the lowest mode of the waves that double the cell, at q = (1/2, 0, 0), is 58 cm⁻¹, moving the atoms mostly along c, with 45% of its kinetic energy on Te, 30% on Sb and 25% on Ru.", "A separate calculation of its harmonic spectrum, by frozen waves, found no imaginary mode at its own wavevectors.", "The remaining notes are on the crystal's structure and ground state.", "The crystal lies 18 meV per atom above another structure of this formula, one from our own calculations in space group P2_1/c too but with its atoms arranged differently.", "Without spin–orbit coupling, a narrow gap in r²SCAN of a compound of Sb, Te, Hg or Tl can be too wide as well as too narrow."]}, "run_times": {"this_property": ["Drawing of randomly displaced supercells: 1 s on 4 vCPUs (AMD EPYC).", "r²SCAN single point, 102 runs: from 12 s (48 atoms, 6 k-points) to 57 s (60 atoms, 16 k-points) on 16 vCPUs, summing to 39 min.", "r²SCAN single point, 20 runs (36 atoms): from 24 s (2×2×2 k-mesh) to 63 s (9 k-points) on 4 vCPUs (AMD EPYC), summing to 16 min.", "r²SCAN DFPT permittivity and Born charges with their ground state (12 atoms, 96 k-points, further k-points of its own for the field's response): 2.4 min on 16 vCPUs (AMD EPYC).", "phono3py and FourPhonon, phonon Boltzmann transport with three-phonon scattering and randomly sampled four-phonon processes, after a fit of force constants to given forces (12 atoms, 729 three-phonon q-points): 6.5 min on 16 vCPUs (Intel Xeon).", "Together these used 14 vCPU-hours."]}}